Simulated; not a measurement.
{"formula": "CaEu(OH)2Cl2", "space_group": "P3m1", "property": "orbital make-up of the electronic states", "method": {"name": "r²SCAN, with Löwdin's projections of the states", "program": "our DFT code", "known_error": "In our tests on 61 crystals, our DFT code and VASP agreed within 0.05 eV on a centre and 1 point on a share nine times in ten, but another choice of orbitals often changes a share by 10 to 60% of itself, and typically moves a centre by 0.1 eV, or by 0.3 for an early metal's d and 0.7 for a metal's p."}, "notes": ["Our DFT code projects the states on free atoms' orbitals, made orthogonal by Löwdin's method, and our own script averages over energy, so counts and shares are approximate.", "A shell's centre is the mean energy of the middle 80% of its filled states, over all its element's atoms, and its marks are the means around their 10% and 90% points. Its count includes its share of the bonds, so a formally empty shell has one too.", "What a shell has below the lowest energy that is counted, as in the 2s bands of N, O and F, is left out, so its count can be short.", "Energies are from the valence-band top, and states are counted down to −12 eV. A shell may have gaps between its marks, so its centre is a mean and needn't be a level. Weight in a distant band can pull a mark far out, and the centre too.", "The shares of the highest filled and the lowest empty state are means over any states that are degenerate with them. Those within 0.3 eV can differ, since a flatter band nearby can outweigh that state.", "The empty d shell of Ca is projected on for the shares, and not for the counts.", "The d shells of Ca and Eu are wide enough to take in part of the neighbours' states, so their weight in the filled states can be too high.", "These states are calculated without spin–orbit coupling, which would split Eu 4f.", "The remaining notes are on the crystal's structure and ground state.", "r²SCAN can make the volume of a compound of divalent Eu 5% too small.", "r²SCAN puts europium's filled 4f states too high, so the real gap may be much wider than r²SCAN's.", "r²SCAN can choose the wrong magnetic order, or give one to a crystal that really has none."], "caution": "Some of these results are doubtful; see the notes after them.", "values": {"filled_shells": {"Eu 5d": {"electrons_per_atom": 0.9, "centre_eV": -6.26, "lower_mark_eV": -8.7, "upper_mark_eV": -3.8}, "Eu 4f": {"electrons_per_atom": 6.9, "centre_eV": -0.19, "lower_mark_eV": -0.3, "upper_mark_eV": -0.1}, "O 2p": {"electrons_per_atom": 5.1, "centre_eV": -6.39, "lower_mark_eV": -9.2, "upper_mark_eV": -5.1}, "H 1s": {"electrons_per_atom": 0.3, "centre_eV": -9.12, "lower_mark_eV": -9.4, "upper_mark_eV": -8.6}, "Cl 3p": {"electrons_per_atom": 5.6, "centre_eV": -5.98, "lower_mark_eV": -6.7, "upper_mark_eV": -5.2}}, "shares_within_0.3_eV_of_the_valence_band_top_percent": {"Eu 4f": 98, "Eu 5d": 1}, "shares_within_0.3_eV_of_the_conduction_band_bottom_percent": {"H 1s": 6, "Eu 4f": 3, "O 2p": 1, "Cl 3p": 1, "Ca 3d": 1, "the rest": 87}, "shares_of_the_highest_filled_state_percent": {"Eu 4f": 97, "O 2p": 2, "the rest": 1}, "shares_of_the_lowest_empty_state_percent": {"H 1s": 5, "Eu 4f": 4, "O 2p": 1, "Ca 3d": 1, "Eu 5d": 1, "the rest": 89}, "other_spins_edge_below_the_valence_band_top_eV": 4.95, "other_spins_edge_above_the_conduction_band_bottom_eV": 0.16, "top_and_bottom_have_opposite_spins": false}, "structure": {"cell": {"a": 3.987, "c": 9.823}, "sites": [["Ca", "1a", 0, 0, 0], ["Eu", "1b", "1/3", "2/3", 0.5002], ["O", "1c", "2/3", "1/3", 0.4258], ["O", "1c", "2/3", "1/3", 0.9407], ["H", "1c", "2/3", "1/3", 0.3274], ["H", "1c", "2/3", "1/3", 0.8423], ["Cl", "1a", 0, 0, 0.695], ["Cl", "1b", "1/3", "2/3", 0.1814]], "relaxed_in": "r²SCAN", "starting_structure": "a calculated one from the Open Quantum Materials Database"}, "ground_state": {"method": "r²SCAN", "program": "our DFT code", "energy_above_hull_meV_per_atom": 9, "magnetic_order": "ferromagnetic", "kind_of_order_is_decided_in_this_method": false}, "notes_on_the_results": {"notes": ["The rest of the states lies in shells that aren't named, such as most elements' outer s, or in no orbital, as between the atoms. At the conduction-band bottom it is so large that the named shells are a poor description. Most metals' empty p shells aren't projected on, so their neighbours' counts and shares take in part of that weight.", "The remaining notes are on the crystal's structure and ground state.", "The magnetic order is undecided, since the lowest states are too close to rank with confidence.", "The gap depends on the order: in r²SCAN and on the same k-points, another state, with opposed spins and no net moment, has a gap that is 0.07 eV wider."]}, "run_times": {"this_property": ["Our DFT code, r²SCAN single point with density of states, 2 runs (8 atoms, 243 k-points, 1,536-point k-mesh for the density of states, spin-polarised): 37 to 48 s each on 16 vCPUs.", "Of these, the runs added for the analysis of the shells (methods run: r²SCAN) used 13 vCPU-minutes.", "Of these, the runs added for the analysis of the band edges (methods run: r²SCAN) used 9.9 vCPU-minutes.", "A calculation may also rest on runs that weren't added for it."]}}